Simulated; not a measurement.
{"formula": "La5Cu4As4O4Cl2", "space_group": "I4/mmm", "property": "Bader charges", "method": {"name": "r²SCAN, with Bader's analysis of the density", "program": "our DFT code", "known_error": "In our tests on over 100 crystals, our DFT code's and VASP's mean charges of an element differed by 0.01 e in the median, and by about 0.3 e at most, in perchlorates, where our DFT code's match a calculation with all the electrons."}, "notes": ["Sites are numbered by element in the order of the structure's list, and are given only where an element's atoms differ by 0.05 e or more.", "A Bader charge is not an oxidation state: in a salt it's usually smaller, and in an alloy it also counts how the atoms share the space.", "Our own script averages the atoms' charges, and gives any maximum of the density on a bond between two like atoms of a non-metal or metalloid to those atoms.", "Electrons between the atoms, as in an electride, count as an atom's unless the density has a maximum there."], "values": {"mean_charges_e": {"La": 1.97, "Cu": 0.14, "As": -0.86, "O": -1.34, "Cl": -0.79}, "charges_of_unlike_sites_e": {"La1": 1.56, "La2": 2.13, "La3": 2.02, "As1": -0.89, "As2": -0.82}, "mean_basin_volumes_Å3": {"La": 19.7, "Cu": 13.8, "As": 23.4, "O": 13.1, "Cl": 26.9}}, "structure": {"cell": {"a": 4.108, "c": 41.934}, "sites": [["La", "2a", 0, 0, 0], ["La", "4e", 0, 0, 0.1959], ["La", "4e", 0, 0, 0.3619], ["Cu", "8g", 0, 0.5, 0.0648], ["As", "4e", 0, 0, 0.0955], ["As", "4e", 0, 0, 0.4689], ["O", "8g", 0, 0.5, 0.1669], ["Cl", "4e", 0, 0, 0.2719]], "relaxed_in": "r²SCAN", "starting_structure": "a calculated one from the Materials Project"}, "ground_state": {"method": "r²SCAN", "program": "our DFT code", "energy_above_hull_meV_per_atom": 0, "magnetic_order": "none"}, "run_times": {"this_property": ["Our DFT code, r²SCAN single point with Bader charges (19 atoms, 288 k-points): 24 s on 16 vCPUs (AMD EPYC)."]}}